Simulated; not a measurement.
{"formula": "Rb2CoO3", "space_group": "Cmce", "property": "electronic permittivity and Born charges", "method": {"name": "HSE06 perturbation theory, with the ions held, on the structure from r²SCAN+U (U = 2.3 eV on Co), in its magnetic order", "program": "dft", "known_error": "In our tests of HSE06 on 15 magnetic insulators, beside four in which it gave no value or didn't finish, the electronic permittivity was typically 6% from the measured one, and no crystal's mean error was much over 10%, except in two compounds of Eu, whose values were 20 and 51% too high."}, "notes": ["The indices and the reflectance, at normal incidence, hold well below the gap and above the vibrations, and the polarisability is by Clausius and Mossotti's relation. A single permittivity is a mean over directions, and the single index and the reflectance follow from the mean electronic permittivity. The principal indices are listed lowest first, and the birefringence is their spread.", "Tensors have x along a and y in the plane of a and b, and a Born tensor is that of the atom at its site's listed position, with a row for each direction of the field. An element's sites are numbered in the structure's order.", "The structure's stability wasn't tested in HSE06.", "The remaining notes are on the crystal's structure and ground state.", "In our tests on oxides, the gap in r²SCAN with a U missed measured ones by 0.5 eV on average, and was about as often too wide as too narrow.", "r²SCAN+U can choose the wrong magnetic order, or give one to a crystal that really has none."], "structure": {"cell": {"a": 5.846, "b": 11.825, "c": 13.163}, "sites": [["Rb", "8f", 0, 0.0587, 0.1405], ["Rb", "8f", 0, 0.1363, 0.5751], ["Co", "8f", 0, 0.2432, 0.3293], ["O", "8e", 0.25, 0.2733, 0.25], ["O", "8f", 0, 0.0988, 0.3606], ["O", "8f", 0, 0.1682, 0.9356]], "relaxed_in": "r²SCAN+U (U = 2.3 eV on Co)", "starting_structure": "a calculated one from the Materials Cloud three-dimensional crystals database, as copied in the data set Massive Atomic Diversity"}, "values": {"electronic_permittivity": 3.51, "refractive_index": 1.87, "principal_refractive_indices": [1.781, 1.873, 1.963], "birefringence": 0.182, "reflectance_below_the_gap": 0.092, "electronic_polarisability_Å3_per_formula_unit": 12.4, "electronic_permittivity_tensor": [[3.85, 0, 0], [0, 3.17, 0], [0, 0, 3.51]], "born_charges_e": [{"site": "Rb1", "mean": 1.27, "tensor": [[1.24, 0, 0], [0, 1.38, 0.19], [0, -0.1, 1.19]]}, {"site": "Rb2", "mean": 1.26, "tensor": [[1.17, 0, 0], [0, 1.16, -0.19], [0, -0.14, 1.46]]}, {"site": "Co", "mean": 2.78, "tensor": [[3.88, 0, 0], [0, 1.85, 0.12], [0, -0.23, 2.62]]}, {"site": "O1", "mean": -2.09, "tensor": [[-3.85, 0, 1.96], [0, -0.69, 0], [1.2, 0, -1.72]]}, {"site": "O2", "mean": -1.53, "tensor": [[-1.2, 0, 0], [0, -2.1, 0.37], [0, 0.66, -1.28]]}, {"site": "O3", "mean": -1.7, "tensor": [[-1.24, 0, 0], [0, -1.6, 0.6], [0, 0.81, -2.27]]}]}, "ground_state": {"method": "r²SCAN+U", "program": "dft", "energy_above_hull_meV_per_atom": 0, "magnetic_order": "antiferromagnetic"}, "run_times": {"this_property": ["HSE06 single point (48 atoms, 6 k-points, spin-polarised): 67 s on 16 vCPUs (AMD EPYC).", "HSE06 DFPT permittivity and Born charges with their ground state (48 atoms, 6 k-points, further k-points of its own for the field's response, spin-polarised): 10 min on 32 vCPUs (AMD EPYC).", "Together these used 5.9 vCPU-hours."]}}